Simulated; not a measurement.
{"formula": "Hf2NiRhCu2Al2", "space_group": "P-4m2", "property": "plasma frequency and Fermi velocity", "method": {"name": "r²SCAN", "program": "The DFT code and BoltzTraP2 26.3.1", "known_error": "In our tests on 28 metals, its plasma frequencies missed the measured ones by 13% in the median and were mostly too high, most of all in the magnets Fe and FeSn, at 1.7 and 2.6 times the measured."}, "notes": ["BoltzTraP2 interpolated the bands from 432 irreducible k-points. The sums over the Fermi surface are at 300 K, without spin–orbit coupling. The plasma frequency is Drude's, unscreened. All electrons are taken to have one mean free path λ, which isn't calculated. Correlations that make electrons heavier are left out."], "values": {"plasma_frequency_eV": 3.84, "rms_fermi_velocity_1e5_m_per_s": 3.94, "resistivity_times_mean_free_path_1e-16_ohm_m2": 13.8, "lowest_plasma_frequency_eV": 3.78, "highest_plasma_frequency_eV": 3.95, "resistivity_times_mean_free_path_along_best_axis_1e-16_ohm_m2": 13.6, "resistivity_times_mean_free_path_along_worst_axis_1e-16_ohm_m2": 13.9}, "structure": {"cell": {"a": 4.355, "c": 6.187}, "sites": [["Hf", "2g", 0, 0.5, 0.2415], ["Ni", "1a", 0, 0, 0], ["Rh", "1c", 0.5, 0.5, 0.5], ["Cu", "1b", 0.5, 0.5, 0], ["Cu", "1d", 0, 0, 0.5], ["Al", "2g", 0, 0.5, 0.7521]], "relaxed_in": "r²SCAN", "starting_structure": "a calculated one from the Open Quantum Materials Database"}, "ground_state": {"method": "r²SCAN", "program": "dft", "energy_above_hull_meV_per_atom": 45, "magnetic_order": "none"}, "notes_on_the_results": {"notes": ["The plasma frequency is 3.78 eV in the ab plane and 3.95 along c, with a root mean square of 3.84. On their own k-mesh, these sums have 0.53 states per eV and atom at the Fermi level.", "The resistivity times λ is 13.9 × 10⁻¹⁶ Ω m² in the ab plane and 13.6 along c, with a harmonic mean of 13.8."]}, "run_times": {"this_property": ["r²SCAN single point with band energies, 2 runs (8 atoms, 392 k-points): 20 s (bands at 75 k-points) and 30 s (bands at 168 k-points) on 4 vCPUs (AMD EPYC).", "r²SCAN single point with band energies, 3 runs (8 atoms, 392 k-points): from 18 s (bands at 432 k-points) to 25 s (bands at 320 k-points) on 16 vCPUs (AMD EPYC), summing to 62 s.", "BoltzTraP2, band interpolation and Boltzmann transport, 3 runs (8 atoms, 6 bands): from 4 s (75 irreducible k-points) to 4 s (432 irreducible k-points) on 4 vCPUs (AMD EPYC), summing to 12 s.", "Together these used 21 vCPU-minutes."]}}